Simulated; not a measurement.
{"formula": "ScZrRh", "space_group": "Cmcm", "property": "relaxed structure and formation energy", "method": {"name": "r²SCAN", "program": "dft", "known_error": "On alloys and other crystals with few anions or none in our tests, it missed measured formation enthalpies by 0.05 eV per atom and volumes by 1.5% on average. Its competing phases and elements may have used any of our builds. Put on one zero, their energies agreed within 0.13 meV per atom in nine of ten, but about one magnetic run in fifty ended in another state."}, "notes": ["A learned potential took the relaxation's first steps, and DFT finished it. No distortion of lower symmetry was looked for, except any that an order of spins or orbitals brings, so the crystal may be unstable against one.", "The hull is built from a list of measured and predicted phases of these elements, in the same method. Most of those were relaxed by a learned potential and then loosely by DFT, which in a few left the potential's cell as it was.", "In our tests the cohesive energies of 22 transition metals missed by 0.4 eV per atom on average, and a compound carries its elements' errors in proportion.", "The states at the Fermi level are averaged over about 0.1 eV.", "The formation energy is relative to hcp Sc (ferromagnetic in r²SCAN, unlike the real metal; the moments lower that metal by about 40 meV per Sc atom), ω-Zr (lower in r²SCAN than its usual form) and fcc Rh.", "Our list of phases has no other structure of this formula, so none was compared."], "values": {"formation_energy_eV_per_atom": -0.65, "energy_above_hull_meV_per_atom": 67, "cohesive_energy_eV_per_atom": 5.7, "band_gap_eV": 0.0, "states_at_fermi_level_per_eV_per_atom": 0.68, "unenhanced_sommerfeld_coefficient_mJ_per_K2_per_mol_of_atoms": 1.61, "density_g_per_cm3": 6.97, "volume_Å3_per_atom": 18.99, "magnetic_order": "none", "dimensions_of_bonding": 3, "is_polar": false, "nearest_neighbours_Å": {"Zr–Rh": 2.72, "Sc–Rh": 2.76}, "neighbours": {"Sc": "6 Rh (2 at 2.76 and 4 at 2.92 Å), 4 Sc (2 at 3.21 and 2 at 3.34 Å) and 4 Zr at 3.25 Å", "Zr": "2 Rh at 2.72 Å, 6 Zr (4 at 2.97 and 2 at 3.34 Å) and 4 Sc at 3.25 Å", "Rh": "2 Zr at 2.72 Å and 6 Sc (2 at 2.76 and 4 at 2.92 Å)"}, "shortest_distances_of_other_pairs_Å": {"Rh–Rh": 3.28}, "lowest_mixture_of_other_formulas": [{"formula": "ScRh", "space_group": "Pm-3m", "share_of_atoms": 0.667, "formation_energy_eV_per_atom": -1.075, "structure_is_from": "the Materials Project"}, {"formula": "Zr", "share_of_atoms": 0.333}], "energy_above_that_mixture_meV_per_atom": 67}, "structure": {"cell": {"a": 3.342, "b": 14.271, "c": 4.777}, "sites": [["Sc", "4c", 0, 0.0751, 0.25], ["Zr", "4c", 0, 0.7705, 0.25], ["Rh", "4c", 0, 0.4212, 0.25]], "relaxed_in": "r²SCAN", "before_relaxation": {"source": "a calculated one from the Alexandria database", "space_group": "Cmcm", "cell": {"a": 3.357, "b": 14.317, "c": 4.774}, "sites": [["Sc", "4c", 0, 0.0752, 0.25], ["Zr", "4c", 0, 0.7678, 0.25], ["Rh", "4c", 0, 0.4211, 0.25]]}}, "notes_on_the_results": {"notes": ["No lower state came from starting with parallel or opposed spins."]}, "run_times": {"relaxation_and_ground_state": ["The learned potential PET-MAD, first guess at the structure, which DFT may not use (6 atoms): 15 s on 4 vCPUs (AMD EPYC).", "r²SCAN single point, 8 runs: from 9 s (6 atoms, 288 k-points, light settings) to 30 s (12 atoms, 144 k-points, spin-polarised, light settings) on 4 vCPUs (AMD EPYC), summing to 2.1 min.", "r²SCAN single point, 3 runs (12 atoms, 144 k-points, spin-polarised, light settings): 11 to 15 s each on 16 vCPUs (AMD EPYC), summing to 40 s.", "r²SCAN relaxation (6 atoms, 360 k-points, 6 steps): 23 s on 4 vCPUs (AMD EPYC).", "r²SCAN single point with band energies (6 atoms, 360 k-points, bands at 319 k-points): 7 s on 16 vCPUs (AMD EPYC).", "Together these used 24 vCPU-minutes."]}}